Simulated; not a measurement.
{"formula": "Au5Zn4", "space_group": "P6_3/mcm", "property": "orbital make-up of the electronic states", "method": {"name": "r²SCAN, with Löwdin's projections of the states", "program": "our DFT code", "known_error": "In our tests on 61 crystals, our DFT code and VASP agreed within 0.05 eV on a centre and 1 point on a share nine times in ten, but another choice of orbitals often changes a share by 10 to 60% of itself, and typically moves a centre by 0.1 eV, or by 0.3 for an early metal's d and 0.7 for a metal's p."}, "notes": ["Our DFT code projects the states on free atoms' orbitals, made orthogonal by Löwdin's method, and our own script averages over energy, so counts and shares are approximate.", "A shell's centre is the mean energy of the middle 80% of its filled states, over all its element's atoms, and its marks are the means around their 10% and 90% points. Its count includes its share of the bonds, so a formally empty shell has one too.", "In our tests against measurement (in arXiv:1505.05245 and arXiv:2007.11150), r²SCAN put the d states of Zn and Cd 1.6 to 3.2 eV too high.", "Energies are from the Fermi level, and states are counted down to −12 eV, or −17 for Zn 3d. A shell may have gaps between its marks, so its centre is a mean and needn't be a level. Weight in a distant band can pull a mark far out, and the centre too.", "Densities of states are of both spins, and are converged to about 5%, except beside narrow peaks and in dips. Those at the Fermi level are averaged over about 0.1 eV, so beside a steep edge they take in its tail.", "These states are calculated without spin–orbit coupling, which would split Au 5d."], "caution": "Some of these results are doubtful; see the notes after them.", "values": {"filled_shells": {"Au 5d": {"electrons_per_atom": 9.8, "centre_eV": -4.94, "lower_mark_eV": -7.0, "upper_mark_eV": -3.4}, "Zn 3d": {"electrons_per_atom": 10.0, "centre_eV": -7.81, "lower_mark_eV": -8.2, "upper_mark_eV": -6.7}}, "states_at_the_fermi_level_per_eV_per_atom": 0.26, "mean_states_per_eV_per_atom_in_ranges_from_the_fermi_level": {"−1.5 to 0 eV": 0.26, "−0.3 to 0 eV": 0.24, "0 to 0.3 eV": 0.22, "0 to 1.5 eV": 0.21}, "shares_at_the_fermi_level_percent": {"Au 5d": 13, "Zn 3d": 1, "the rest": 86}, "states_at_the_fermi_level_per_eV_per_atom_of_its_element": {"Au 5d": 0.063, "Zn 3d": 0.005}}, "structure": {"cell": {"a": 7.772, "c": 5.519}, "sites": [["Au", "4d", "1/3", "2/3", 0], ["Au", "6g", 0.2963, 0, 0.25], ["Zn", "2b", 0, 0, 0], ["Zn", "6g", 0.6344, 0, 0.25]], "relaxed_in": "r²SCAN", "starting_structure": "a calculated one from the Alexandria database"}, "ground_state": {"method": "r²SCAN", "program": "our DFT code", "energy_above_hull_meV_per_atom": 25, "magnetic_order": "none"}, "notes_on_the_results": {"notes": ["Within 1.5 eV of the Fermi level the density of states, per eV and atom and averaged over about 0.1 eV, is highest (0.31) at −0.40 eV. Within 1.5 eV of the Fermi level it is lowest (0.18) at +0.60 eV.", "The rest of the states lies in shells that aren't named, such as most elements' outer s, or in no orbital, as between the atoms. At the Fermi level it is so large that the named shells are a poor description. Most metals' empty p shells aren't projected on, so their neighbours' counts and shares take in part of that weight."]}, "run_times": {"this_property": ["Our DFT code, r²SCAN single point with density of states (18 atoms, 252 k-points, 1,200-point k-mesh for the density of states): 27 s on 16 vCPUs (AMD EPYC)."]}}